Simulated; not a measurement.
{"formula": "CsMgAsO4·6H2O", "space_group": "F-43m", "property": "electronic permittivity and Born charges", "method": {"name": "HSE06 perturbation theory, with the ions held, on the structure from r²SCAN", "program": "dft", "known_error": "In our tests of HSE06 on 19 crystals without moments, the electronic permittivity was typically 2% from the measured one, and at worst 35% too low, but no tested crystal was molecular or hydrogen-bonded."}, "notes": ["The indices and the reflectance, at normal incidence, hold well below the gap and above the vibrations, and the polarisability is by Clausius and Mossotti's relation.", "Tensors have x along a and y in the plane of a and b, and a Born tensor is that of the atom at its site's listed position, with a row for each direction of the field. An element's sites are numbered in the structure's order.", "The remaining notes are on the crystal's structure and ground state.", "The gap in r²SCAN is typically 20 to 30% too narrow, by our tests."], "caution": "Some of these results are doubtful; see the notes after them.", "values": {"electronic_permittivity": 2.24, "refractive_index": 1.5, "principal_refractive_indices": [1.497, 1.497, 1.497], "birefringence": 0.0, "reflectance_below_the_gap": 0.04, "electronic_polarisability_Å3_per_formula_unit": 18.4, "electronic_permittivity_tensor": [[2.24, 0, 0], [0, 2.24, 0], [0, 0, 2.24]], "born_charges_e": [{"site": "Cs", "mean": 1.28}, {"site": "Mg", "mean": 1.98}, {"site": "H", "mean": 0.69, "tensor": [[0.82, 0.49, -0.43], [0.49, 0.82, -0.43], [-0.29, -0.29, 0.42]]}, {"site": "As", "mean": 3.06}, {"site": "O1", "mean": -1.73, "tensor": [[-1.73, -0.23, -0.23], [-0.23, -1.73, -0.23], [-0.23, -0.23, -1.73]]}, {"site": "O2", "mean": -1.28, "tensor": [[-1.06, 0, 0], [0, -1.39, 0.46], [0, 0.46, -1.39]]}]}, "structure": {"cell": {"a": 10.169}, "sites": [["Cs", "4a", 0, 0, 0], ["Mg", "4c", 0.25, 0.25, 0.25], ["H", "48h", 0.1938, 0.1938, 0.5102], ["As", "4b", 0.5, 0.5, 0.5], ["O", "16e", 0.5961, 0.5961, 0.5961], ["O", "24g", 0.0462, 0.25, 0.25]], "relaxed_in": "r²SCAN", "starting_structure": "a measured one from the Crystallography Open Database"}, "ground_state": {"method": "r²SCAN", "program": "dft", "energy_above_hull_meV_per_atom": 0, "magnetic_order": "none"}, "notes_on_the_results": {"notes": ["The structure's stability wasn't tested in HSE06. In r²SCAN a vibration at Γ is imaginary, at 43i cm⁻¹."]}, "run_times": {"this_property": ["HSE06 single point (25 atoms, 2×2×2 k-mesh): 7 s on 16 vCPUs (AMD EPYC).", "HSE06 DFPT permittivity and Born charges with their ground state (25 atoms, 2×2×2 k-mesh, further k-points of its own for the field's response): 37 s on 16 vCPUs (AMD EPYC).", "Together these used 12 vCPU-minutes."]}}